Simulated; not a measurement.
{"formula": "Sc4MgCuGa2", "space_group": "R-3m", "property": "relaxed structure and formation energy", "method": {"name": "r²SCAN", "program": "dft", "known_error": "On alloys and other crystals with few anions or none in our tests, it missed measured formation enthalpies by 0.05 eV per atom and volumes by 1.5% on average. Its competing phases and elements may have used any of our builds. Put on one zero, their energies agreed within 0.13 meV per atom in nine of ten, but about one magnetic run in fifty ended in another state."}, "notes": ["A learned potential took the relaxation's first steps, and DFT finished it. No distortion of lower symmetry was looked for, except any that an order of spins or orbitals brings, so the crystal may be unstable against one.", "The hull is built from a list of measured and predicted phases of these elements, in the same method. Most of those were relaxed by a learned potential and then loosely by DFT, which in a few left the potential's cell as it was.", "In our tests the cohesive energies of 22 transition metals missed by 0.4 eV per atom on average, and a compound carries its elements' errors in proportion.", "The states at the Fermi level are averaged over about 0.1 eV.", "A label such as Sc1 counts that element's sites, in the structure's order.", "The formation energy is relative to hcp Sc (ferromagnetic in r²SCAN, unlike the real metal; the moments lower that metal by about 40 meV per Sc atom), hcp Mg, fcc Cu and α-Ga.", "Our list of phases has no other structure of this formula, so none was compared."], "values": {"formation_energy_eV_per_atom": -0.45, "energy_above_hull_meV_per_atom": 23, "cohesive_energy_eV_per_atom": 3.87, "band_gap_eV": 0.0, "states_at_fermi_level_per_eV_per_atom": 0.68, "unenhanced_sommerfeld_coefficient_mJ_per_K2_per_mol_of_atoms": 1.6, "density_g_per_cm3": 4.45, "volume_Å3_per_atom": 18.99, "magnetic_order": "none", "dimensions_of_bonding": 3, "is_polar": false, "nearest_neighbours_Å": {"Sc–Cu": 2.7, "Sc–Ga": 2.81, "Sc–Mg": 2.99}, "neighbours": {"Sc1": "3 Cu at 2.86 Å, 4 Ga (1 at 2.91 and 3 at 3.04 Å), 1 Mg at 3.08 Å and 6 Sc (3 at 3.18 and 3 at 3.34 Å)", "Sc2": "1 Cu at 2.70 Å, 4 Ga (3 at 2.81 and 1 at 2.95 Å), 3 Mg at 2.99 Å and 6 Sc (3 at 3.34 and 3 at 3.62 Å)", "Mg": "8 Sc (6 at 2.99 and 2 at 3.08 Å) and 6 Ga at 3.27 Å", "Cu": "8 Sc (2 at 2.70 and 6 at 2.86 Å) [cube]", "Ga": "8 Sc at 2.81 to 3.04 Å and 3 Mg at 3.27 Å"}, "shortest_distances_of_other_pairs_Å": {"Cu–Ga": 3.46}, "lowest_mixture_of_other_formulas": [{"formula": "Sc3Ga2", "space_group": "I4/mcm", "share_of_atoms": 0.625, "formation_energy_eV_per_atom": -0.643, "structure_is_from": "the Materials Project"}, {"formula": "Sc2MgCu2", "space_group": "P4/mbm", "share_of_atoms": 0.268, "formation_energy_eV_per_atom": -0.224, "structure_is_by_analogy": true}, {"formula": "ScMg4Cu", "space_group": "Cmmm", "share_of_atoms": 0.107, "formation_energy_eV_per_atom": -0.1, "structure_is_by_analogy": true}], "energy_above_that_mixture_meV_per_atom": 23}, "structure": {"cell": {"a": 4.756, "c": 23.272}, "sites": [["Sc", "6c", 0, 0, 0.1322], ["Sc", "6c", 0, 0, 0.3839], ["Mg", "3a", 0, 0, 0], ["Cu", "3b", 0, 0, 0.5], ["Ga", "6c", 0, 0, 0.2571]], "relaxed_in": "r²SCAN", "before_relaxation": {"source": "a calculated one from the Alexandria database", "space_group": "R-3m", "cell": {"a": 4.777, "c": 23.42}, "sites": [["Sc", "6c", 0, 0, 0.1314], ["Sc", "6c", 0, 0, 0.383], ["Mg", "3a", 0, 0, 0], ["Cu", "3b", 0, 0, 0.5], ["Ga", "6c", 0, 0, 0.2562]]}}, "notes_on_the_results": {"notes": ["No lower state came from starting with parallel or opposed spins."]}, "run_times": {"relaxation_and_ground_state": ["The learned potential PET-MAD, first guess at the structure, which DFT may not use (8 atoms): 12 s on 4 vCPUs (Intel Xeon).", "r²SCAN single point, 10 runs (8 atoms): from 10 s (256 k-points, light settings) to 22 s (256 k-points, spin-polarised, light settings) on 4 vCPUs (AMD EPYC), summing to 2.7 min.", "r²SCAN single point, 6 runs (16 atoms, 128 k-points, spin-polarised, light settings): 9 to 17 s each on 16 vCPUs (AMD EPYC), summing to 72 s.", "r²SCAN relaxation (8 atoms, 256 k-points, 5 steps): 16 s on 4 vCPUs (AMD EPYC).", "r²SCAN single point with band energies (8 atoms, 256 k-points, bands at 154 k-points): 16 s on 4 vCPUs (AMD EPYC).", "Together these used 33 vCPU-minutes."]}}